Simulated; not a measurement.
{"formula": "YAu4Sn", "space_group": "P6/mmm", "property": "relaxed structure and formation energy", "method": {"name": "r²SCAN", "program": "our DFT code", "known_error": "On alloys and other crystals with few anions or none in our tests, it missed measured formation enthalpies by 0.05 eV per atom and volumes by 1.5% on average. Its competing phases and elements may have used any of our builds. Put on one zero, their energies agreed within 0.13 meV per atom in nine of ten, but about one magnetic run in fifty ended in another state."}, "notes": ["A learned potential took the relaxation's first steps, and DFT finished it. No distortion of lower symmetry was looked for, except any that an order of spins or orbitals brings, so the crystal may be unstable against one.", "The values with spin–orbit coupling rest on a further run, with no atom moved. All the others leave it out.", "The hull is built from a list of measured and predicted phases of these elements, in the same method. Most of those were relaxed by a learned potential and then loosely by DFT, which in a few left the potential's cell as it was.", "In our tests the cohesive energies of 22 transition metals missed by 0.4 eV per atom on average, and a compound carries its elements' errors in proportion.", "The states at the Fermi level are averaged over about 0.1 eV.", "The formation energy is relative to hcp Y (ferromagnetic in r²SCAN, unlike the real metal; the moments lower that metal by about 40 meV per Y atom), fcc Au and grey Sn.", "Our list of phases has no other structure of this formula, so none was compared.", "r²SCAN puts grey tin, the reference for Sn, about 0.1 eV per atom too far below white tin, the metal (against the real difference in Mehl et al., arXiv:2010.07168). So a metal's formation energy can be about 0.1 eV too high for each Sn atom, as our fit to measured intermetallics also finds, with a wide scatter. That changes its energy above the hull only where elemental Sn is a competing phase."], "values": {"formation_energy_eV_per_atom": -0.468, "energy_above_hull_meV_per_atom": 81, "cohesive_energy_eV_per_atom": 3.98, "band_gap_eV": 0.0, "states_at_fermi_level_per_eV_per_atom": 0.4, "unenhanced_sommerfeld_coefficient_mJ_per_K2_per_mol_of_atoms": 0.94, "density_g_per_cm3": 13.29, "volume_Å3_per_atom": 20.74, "magnetic_order": "none", "formation_energy_with_spin_orbit_eV_per_atom": -0.465, "band_gap_with_spin_orbit_eV": 0.0, "states_at_fermi_level_with_spin_orbit_per_eV_per_atom": 0.41, "dimensions_of_bonding": 3, "is_polar": false, "nearest_neighbours_Å": {"Au–Au": 2.75, "Y–Au": 3.16, "Y–Sn": 3.17}, "neighbours": {"Y": "12 Au at 3.16 Å and 2 Sn at 3.17 Å", "Au": "5 Au (3 at 2.75, 1 at 3.13 and 1 at 3.20 Å), 3 Y at 3.16 Å and 3 Sn at 3.18 Å", "Sn": "2 Y at 3.17 Å and 12 Au at 3.18 Å"}, "lowest_mixture_of_other_formulas": [{"formula": "YAu3", "space_group": "Pmmn", "share_of_atoms": 0.667, "formation_energy_eV_per_atom": -0.759, "structure_is_from": "the Materials Project"}, {"formula": "AuSn", "space_group": "P6_3/mmc", "share_of_atoms": 0.333, "formation_energy_eV_per_atom": -0.13, "structure_is_from": "the Materials Project"}], "energy_above_that_mixture_meV_per_atom": 81}, "structure": {"cell": {"a": 4.763, "c": 6.334}, "sites": [["Y", "1a", 0, 0, 0], ["Au", "4h", "1/3", "2/3", 0.2471], ["Sn", "1b", 0, 0, 0.5]], "relaxed_in": "r²SCAN", "before_relaxation": {"source": "a calculated one from the Alexandria database", "space_group": "P6/mmm", "cell": {"a": 4.815, "c": 6.339}, "sites": [["Y", "1a", 0, 0, 0], ["Au", "4h", "1/3", "2/3", 0.2464], ["Sn", "1b", 0, 0, 0.5]]}}, "repeats": [{"of": "relaxation and ground state", "report": ["VASP relaxed YAu₄Sn again in r²SCAN, from our DFT code's structure but with its own starting spins, with VASP's own PAW files and energies of the elements. Our DFT code's values are in brackets.", "It has space group P6/mmm, with a = 4.770 Å (4.763 Å), c = 6.315 Å (6.334 Å), and no atom shifted by more than 0.004 Å within the cell.", "Formation energy: −0.468 eV per atom (−0.468).", "Volume: 20.74 Å³ per atom (20.74).", "Gap: 0.00 eV (0.00)."], "run_times": {"this_calculation": ["The learned potential PET-OMat, finite-difference Hessian to precondition DFT's relaxation, 2 runs (6 atoms): 11 s each on 4 vCPUs (AMD EPYC)."]}}], "notes_on_the_results": {"notes": ["No lower state came from starting with parallel or opposed spins."]}, "run_times": {"relaxation_and_ground_state": ["The learned potential PET-MAD, first guess at the structure, which DFT may not use (6 atoms): 17 s on 4 vCPUs (AMD EPYC).", "Our DFT code, r²SCAN single point, 7 runs: from 8 s (6 atoms, 100 k-points, spin-polarised) to 16 s (12 atoms, 192 k-points, spin-polarised, light settings) on 4 vCPUs (AMD EPYC), summing to 75 s.", "Our DFT code, r²SCAN single point, 2 runs (12 atoms, 192 k-points, spin-polarised, light settings): 11 to 14 s each on 16 vCPUs (AMD EPYC).", "Our DFT code, r²SCAN relaxation (6 atoms, 384 k-points, 6 steps): 19 s on 4 vCPUs (AMD EPYC).", "Our DFT code, r²SCAN relaxation (6 atoms, 968 k-points, 5 steps): 9 s on 16 vCPUs (AMD EPYC).", "Our DFT code, r²SCAN single point with band energies (6 atoms, 384 k-points, bands at 162 k-points): 17 s on 4 vCPUs (AMD EPYC).", "Our DFT code, r²SCAN single point with density of states (6 atoms, 180 k-points, 1,440-point k-mesh for the density of states): 13 s on 4 vCPUs (AMD EPYC).", "Our DFT code, r²SCAN+SOC single point with density of states (6 atoms, 180 k-points, 1,440-point k-mesh for the density of states): 14 s on 16 vCPUs (AMD EPYC).", "Together these used 22 vCPU-minutes."]}}